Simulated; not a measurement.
{"formula": "RbNaIrBr6", "space_group": "P312", "property": "relaxed structure and formation energy", "method": {"name": "r²SCAN+rVV10", "program": "Our DFT code, and our DFT code for spin–orbit coupling, in r²SCAN's locally collinear form"}, "notes": ["The values with spin–orbit coupling rest on a further run, with no atom moved and the spins started along c. All the others leave it out. In our tests on six compounds, our DFT code and VASP differed by 0.01 eV per atom on average in the coupling's effect on the formation energy.", "The hull is built from a list of measured and predicted phases of these elements, in the same method. Most of those were relaxed by a learned potential and then loosely by DFT, which in a few left the potential's cell as it was.", "In our tests the cohesive energies of 22 transition metals missed by 0.4 eV per atom on average, and a compound carries its elements' errors in proportion.", "The formation energy is relative to bcc Rb, bcc Na, fcc Ir and solid Br₂.", "Our list of phases has no other structure of this formula, so none was compared.", "Its gap is called direct or indirect in the zone of the magnetic cell, which is twice as large as the crystal's primitive cell and folds its bands.", "Its two gaps alone don't show whether spin–orbit coupling has inverted the bands.", "Without a U, the gap in r²SCAN+rVV10 of a compound with moments on an open d shell can be several times too narrow.", "The magnetic orders were compared without spin–orbit coupling, which is strong on Ir, and can change which is lowest.", "r²SCAN+rVV10 can choose the wrong magnetic order, or give one to a crystal that really has none."], "values": {"formation_energy_eV_per_atom": -0.942, "energy_above_hull_meV_per_atom": 104, "cohesive_energy_eV_per_atom": 2.99, "band_gap_eV": 0.16, "gap_is_direct": true, "least_direct_gap_eV": 0.16, "density_g_per_cm3": 4.19, "volume_Å3_per_atom": 34.38, "magnetic_order": "antiferromagnetic", "kind_of_order_is_decided_in_this_method": true, "net_moment_μB_per_formula_unit": 0.0, "formation_energy_with_spin_orbit_eV_per_atom": -0.966, "band_gap_with_spin_orbit_eV": 0.43, "dimensions_of_bonding": 3, "is_polar": false, "nearest_neighbours_Å": {"Ir–Br": 2.48, "Na–Br": 2.9, "Rb–Br": 3.35}, "neighbours": {"Rb": "6 Br at 3.35 Å [RbBr₆ octahedron, angles 85 to 102°]", "Na": "6 Br at 2.90 Å [NaBr₆ octahedron, angles 73 to 98°]", "Ir": "6 Br at 2.48 Å [IrBr₆ octahedron]", "Br": "1 Ir at 2.48 Å, 1 Na at 2.90 Å and 1 Rb at 3.35 Å"}, "lowest_mixture_of_other_formulas": [{"formula": "Rb2IrBr6", "space_group": "Fm-3m", "share_of_atoms": 0.5, "formation_energy_eV_per_atom": -1.122, "structure_is_from": "Alexandria"}, {"formula": "IrBr3", "space_group": "C2/m", "share_of_atoms": 0.222, "formation_energy_eV_per_atom": -0.386, "structure_is_from": "the Materials Project"}, {"formula": "NaBr", "space_group": "Fm-3m", "share_of_atoms": 0.222, "formation_energy_eV_per_atom": -1.8, "structure_is_from": "the Materials Project"}, {"formula": "Br2", "share_of_atoms": 0.056}], "energy_above_that_mixture_meV_per_atom": 104}, "structure": {"cell": {"a": 7.113, "c": 7.061}, "sites": [["Rb", "1a", 0, 0, 0], ["Na", "1d", "1/3", "2/3", 0.5], ["Ir", "1f", "2/3", "1/3", 0.5], ["Br", "6l", 0.3868, 0.0447, 0.7031]], "relaxed_in": "r²SCAN+rVV10", "before_relaxation": {"source": "a calculated one from the Alexandria database", "space_group": "P312", "cell": {"a": 7.284, "c": 7.354}, "sites": [["Rb", "1a", 0, 0, 0], ["Na", "1d", "1/3", "2/3", 0.5], ["Ir", "1f", "2/3", "1/3", 0.5], ["Br", "6l", 0.3928, 0.0484, 0.6977]]}}, "notes_on_the_results": {"notes": ["DFT reaches this structure both by itself and after a learned potential has taken the relaxation's first steps. No distortion of lower symmetry was looked for, except any that an order of spins or orbitals brings, so the crystal may be unstable against one.", "Through its 6 Br, Na shares edges with 3 Ir. Through its 6 Br, Ir shares edges with 3 Na. That count leaves out Rb.", "Spin–orbit coupling takes its largest spin moment from 0.55 to 0.09 μB.", "The two runs' gaps are 0.43 eV with the coupling and 0.17 eV without it. The gap with the coupling is given as it stands, so its difference from the ground state's own gap includes the change of PAW data.", "With spin–orbit coupling, Ir's spin density can point many ways within each atom, and r²SCAN has no unique form for that. The run with it takes the locally collinear form, which follows the spin's direction at each point. The gap and Ir's spin can depend strongly on that choice, and on the code. The projected form, which is our DFT code's default and takes only the spin along one axis, tends to give narrower gaps, and the multicollinear form wider ones. None is known to be the most accurate. We haven't tested this form's energies or densities of states against another code."], "on_the_method": {"known_error": "On compounds with a large volume per atom in our tests, it missed measured formation enthalpies by 0.06 eV per atom and volumes by 1.7% on average. Its competing phases and elements may have used any of our builds. Put on one zero, their energies agreed within 0.13 meV per atom in nine of ten, but about one magnetic run in fifty ended in another state."}}, "run_times": {"relaxation_and_ground_state": ["The learned potential PET-MAD, first guess at the structure, which DFT may not use (9 atoms): 12 s on 4 vCPUs (Intel Xeon).", "Our DFT code, r²SCAN+rVV10 single point, 8 runs (9 atoms): from 13 s (5×5×5 k-mesh, light settings) to 39 s (4×4×4 k-mesh, spin-polarised, light settings) on 4 vCPUs (Intel Xeon), summing to 3.6 min.", "Our DFT code, r²SCAN+rVV10 single point, 8 runs (spin-polarised): from 13 s (9 atoms, 192 k-points, light settings) to 3.3 min (18 atoms, 192 k-points) on 16 vCPUs, summing to 5.6 min.", "Our DFT code, r²SCAN+rVV10 relaxation, 3 runs (9 atoms, spin-polarised): from 12 s (150 k-points, 2 steps) to 45 s (150 k-points, 7 steps) on 16 vCPUs (Intel Xeon), summing to 76 s.", "Our DFT code, r²SCAN+rVV10 single point with band energies, 3 runs (18 atoms, 192 k-points, spin-polarised): from 1.9 min (bands at 45 k-points) to 2.4 min (bands at 42 k-points) on 16 vCPUs (Intel Xeon), summing to 6.5 min.", "Our DFT code, r²SCAN+rVV10 single point with band energies (18 atoms, 24 k-points, bands at 11 k-points, spin-polarised): 46 s on 16 vCPUs (Intel Xeon).", "Our DFT code, r²SCAN+rVV10+SOC single point with band energies (18 atoms, 24 k-points, bands at 11 k-points, with a search for the band edges over many further k-points): 2.5 min on 16 vCPUs (Intel Xeon).", "Together these used 4.7 vCPU-hours."]}}